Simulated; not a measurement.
{"film": "amorphous In–Ga–Zn oxide (In:Ga:Zn = 4:1:1)", "defect": "one added H", "method": "Plane-wave PAW DFT in VASP 6.6.1, with the potentials In_d, Ga_d_GW, Zn, O and H, at 450 eV, in a periodic amorphous cell of about 72 metal atoms, made self-consistent at the one k-point (¼, ¼, ¼). Each run begins with a rough one in PBEsol, which in a charged cell gives a BRMIX warning, as it starts from neutral atoms. Every run is a single point at a structure that r²SCAN relaxed in our DFT code, in a cell that a learned potential had quenched. A defect's structure is a minimum from a search about one site. It needn't be the lowest there, nor its charge the stable one. The cell has one defect for about 100 O, and a uniform background cancels any charge. Its O are matched to the perfect film's by the least movement, which also names any vacant site, and a distance from the defect is from the nearest of that site and its H. r²SCAN and LAK are meta-GGAs, and HSE06 is a screened hybrid. A quadrupole coupling, as NMR sees it, is C_Q = eQV_zz/h, where V_zz is the largest principal value in size of the electric field gradient at the nucleus, with the atoms at rest and no spin. η is that tensor's asymmetry, from 0 to 1, and near 1 the sign of C_Q means little. Q is 2.85783 for ²H, −25.58 for ¹⁷O, 772 for ¹¹⁵In, 107 for ⁷¹Ga and 122 for ⁶⁷Zn, in mb (Pyykkö, Mol. Phys. 116, 1328, 2018), the last good to 8%. The cores are frozen, so their polarisation is left out. The atoms described are any H, any hydroxyl's O, the nearest metal to any H on metal and, where electrons are trapped, the nearby metal or pair of metals whose spheres gain most s electrons in r²SCAN. Beside an H, those must also match the metals that hold the electrons in our DFT code. If that leaves no O or no metal, the most changed one is added, which is that within 4 Å whose 1s level the defect moves most, up or down. In, Ga and Zn count as bonded to O within 2.65, 2.35 and 2.5 Å, and to H within 2.45, 2.2 and 2.25, and H to O within 1.3.", "film's_making": "The film is modelled by 7 cubic, periodic and stoichiometric cells of 174 atoms, with no surface and no hydrogen of their own. A learned potential cooled each from a melt, at 10 K/ps from 1,900 to 700 K, at no pressure. 1 more of this film's cells was dropped for beginning to crystallise. r²SCAN relaxed the cells to zero pressure, though a cube keeps a shear stress of about 1 GPa, and aged them: it put a vacancy (neutral, and +2) or a proton at each O, or a hydride beside each metal atom, relaxed, undid that and relaxed again, and kept any form that was over 0.04 eV lower with no O–O or metal–metal bond. A wider search can still find lower ones. A sputtered or ALD film isn't made so, and its structure may differ.", "known_errors": "Against PySCF's r²SCAN with all electrons in 11 small molecules, the gradients at In, Ga and Zn were on average 10 to 12% too small with the usual potentials, and 2 to 4% with semicore ones, which free the next s and p shells. With either they were about 4% too small at O, and 3% too large at H. In four cells of amorphous InGaZnO₄, semicore potentials raised In's by 10%, Ga's by 9% and Zn's by 4%. No value here is corrected for that. In five defects' cells with the usual potentials, a cutoff of 600 eV or four k-points moved an element's in r²SCAN by under 1% on average. No larger cell was tried, and no second code has repeated a film.", "lab_check": "Against seven measured couplings of Zn, Ga and O in crystalline oxides and hydroxides, r²SCAN's median miss was 20%, which misses our bar of 15%, LAK's 20% and HSE06's 18%. r²SCAN's were 20 to 26% too small at three Ga, 43% at the one Zn, and up to 17% too large at three O. With semicore potentials, which we tried afterwards, its median miss was 18%. We found none at In or H, or in a film.", "series": "Quadrupole couplings: added H atoms in amorphous In–Ga–Zn oxide (In:Ga:Zn = 4:1:1)", "cell": {"name": "cell 4, site 160", "atoms_with_no_defect": "In48 Ga12 Zn12 O102", "side_Å": 13.05, "film's_density_g/cm³": 6.37}, "charge": "−1", "hydrogen_is": "a hydroxyl", "atoms_within_4_Å_of_the_defect_or_described_below,_by_their_numbers_in_this_cell,_xyz_in_Å": "H 174: 0.00 0.00 0.00; O 140: -0.38 0.20 -0.89; O 90: 0.56 -0.14 1.71; Zn 60: -0.79 -1.86 -1.13; Ga 57: 0.57 1.68 1.69; In 6: 1.15 1.32 -1.81; O 160: 1.31 2.29 0.08; Zn 67: -2.57 0.95 -0.18; Ga 52: 1.55 -2.30 -0.61; O 146: -2.65 -1.10 -0.48; O 123: 2.77 -0.91 -0.14; O 152: -0.98 2.61 1.39; In 27: 2.47 -1.14 1.97; O 109: -1.99 2.49 -1.20; In 25: -0.59 -1.32 3.12; O 138: -1.25 -2.84 1.83; O 165: 1.88 -3.11 1.10; In 41: -0.23 3.78 -0.41; O 159: 0.75 0.39 -3.76", "about_this_form": ["In r²SCAN this form's highest filled level lies over the conduction edge or within 0.3 eV of it, so in a larger cell the band may take its electrons.", "Its H is bonded as at charge +1, and metals nearby trap the two further electrons. Except in Ga-rich films with no In, such forms nearly always lie over their site's form at +1 in HSE06, even with the Fermi level at the conduction edge."], "nuclei": [{"nucleus": "²H of atom 174", "is": "a hydroxyl's H", "neighbours_(and_how_many_O_each_metal_has)": "nearest O at 0.985 and 1.81 Å; its O has In at 2.11 Å (5 O), Zn at 2.12 Å (4 O), Zn at 2.42 Å (5 O)", "C_Q_MHz": {"r²SCAN": 0.228, "LAK": 0.227, "HSE06": 0.23}, "η": {"r²SCAN": 0.06, "LAK": 0.06, "HSE06": 0.06}}, {"nucleus": "¹⁷O of atom 140", "is": "a hydroxyl's O", "neighbours_(and_how_many_O_each_metal_has)": "In at 2.11 Å (5 O), Zn at 2.12 Å (4 O), Zn at 2.42 Å (5 O); H at 0.985 Å", "from_the_defect_Å": 0.99, "in_the_perfect_film": "Ga at 1.84 Å (4 O), Zn at 1.87 Å (4 O), In at 2.15 Å (5 O)", "moved_from_there_Å": 1.52, "in_the_perfect_film_in_r²SCAN": {"C_Q_MHz": 6.25, "η": 0.47}, "C_Q_MHz": {"r²SCAN": -5.06, "LAK": -5.46, "HSE06": -5.19}, "η": {"r²SCAN": 0.77, "LAK": 0.7, "HSE06": 0.86}}, {"nucleus": "⁷¹Ga of atom 52", "is": "a metal with a share of the trapped electrons", "neighbours": "O at 1.91, 1.91 and 1.92 Å; nearest metal Zn at 2.44 Å", "from_the_defect_Å": 2.84, "in_the_perfect_film": "O at 1.83, 1.83, 1.84 and 1.92 Å; nearest metal In at 2.93 Å", "moved_from_there_Å": 0.47, "s_electrons_gained_in_r²SCAN": 0.14, "in_the_perfect_film_in_r²SCAN": {"C_Q_MHz": 27.5, "η": 0.4}, "C_Q_MHz": {"r²SCAN": 21.2, "LAK": -22.6, "HSE06": -22.5}, "η": {"r²SCAN": 0.96, "LAK": 0.96, "HSE06": 0.98}}], "other_atoms_within_4_Å": {"columns": "the atom (and its neighbours), its distance from the defect in Å, C_Q in MHz in the perfect film in r²SCAN, the same here in r²SCAN, LAK and HSE06, and η here in r²SCAN", "rows": ["O 90 (In2Ga) 1.81 4.95 3.78 3.64 3.92 0.95", "Zn 60 (4 O) 2.31 33.3 20.4 21.5 21.8 0.39", "Ga 57 (4 O) 2.45 -18.9 -14.1 -14.1 -14.8 0.97", "In 6 (5 O) 2.52 -190 -188 -186 -199 0.48", "O 160 (In3Ga) 2.64 -3.24 -2.77 -2.66 -2.88 0.37", "Zn 67 (5 O, was 4 O) 2.74 -26.9 -24.9 -25.4 -25.6 0.83", "O 146 (In2Zn2) 2.91 1.04 -1.90 -1.79 -2.09 0.95", "O 123 (In2Ga) 2.92 4.88 4.63 4.32 4.89 0.57", "O 152 (In2Ga) 3.12 3.27 3.83 3.60 4.02 0.58", "In 27 (6 O) 3.36 159 -173 -171 -183 0.83", "O 109 (In2Zn2) 3.40 2.04 1.35 1.24 1.42 0.53", "In 25 (6 O) 3.44 188 -212 -210 224 0.99", "O 138 (In2Zn) 3.60 4.13 4.07 3.75 4.35 0.36", "O 165 (InGa2Zn) 3.80 2.79 -2.36 -2.24 -2.33 0.77", "In 41 (6 O) 3.81 -171 -175 -173 -185 0.07", "O 159 (In3Ga) 3.85 2.20 1.91 1.81 1.98 0.86"]}, "run_times": ["r²SCAN ground state, with core levels and field gradients, in VASP, 2 runs (174 to 175 atoms): 564 to 749 s each on 16 vCPUs (AMD EPYC, Intel Xeon).", "LAK ground state, with core levels and field gradients, in VASP (175 atoms): 945 s on 16 vCPUs (AMD EPYC).", "HSE06 ground state, with core levels and field gradients, in VASP (175 atoms): 3,421 s on 16 vCPUs (AMD EPYC)."]}